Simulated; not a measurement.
{"title": "Bi (adatom) + Si (top layer) → Bi (top layer) + Si (adatom), on Si(001)-2×1, strained by +1.5% in its plane, with its path", "sort": "an adatom's exchange into the top layer", "process": "epitaxy on Si from the vapour, or its doping, pretreatment or contamination", "equation": "Bi (adatom) + Si (top layer) → Bi (top layer) + Si (adatom)", "surface": "Si(001)-2×1, strained by +1.5% in its plane: rows of dimers, eight to a cell. It is clean. Before the step it holds one adatom, in the lowest place that was found outside the top layer. The displaced atom ends wherever the lowest path that was found leaves it, which needn't be its own lowest place.", "series": [{"series": "an adatom's exchange into the top layer, as the dopant changes (crystal: Si; face: (001)-2×1; cover: none; strain: strained by +1.5% in its plane)", "what_changes": "the dopant", "here": "Bi"}, {"series": "an adatom's exchange into the top layer, as the strain changes (dopant: Bi; crystal: Si; face: (001)-2×1; cover: none)", "what_changes": "the strain", "here": "strained by +1.5% in its plane"}], "method": {"slab": "The slab has 7 atomic layers, and was built, before its strain, at the bulk's r²SCAN+rVV10 lattice constants. Its lowest two layers are held, as is the underside's ending of H. The top's reconstruction and cover were chosen, and weren't tested against others. For this record DFT relaxed all but the 64 held atoms of the slab's 145 (BiSi₁₁₂H₃₂), in a periodic cell of 15.61 by 15.61 Å at 90° (2.44 nm²) that is 25 Å high.", "dft": "Plane-wave PAW DFT in our DFT code, with a cutoff of 510 eV (around which the plane waves fade out), the single k-point (0.25, 0.25), Gaussian smearing of 0.02 eV and a dipole correction. Structures were converged on r²SCAN+rVV10's own forces, to 0.03 eV/Å unless a doubt says otherwise, by our optimiser, in which a learned potential only chooses the next point. Each energy is then a single point with a search for lower electronic states, magnetic ones included. The values in HSE06-D3(BJ), rev-vdW-DF2 and RPBE are such single points on r²SCAN+rVV10's structures, and not those methods' own minima or saddles. RPBE has no dispersion term, so can put a state that dispersion binds, as it does a large adsorbed molecule, far too high.", "search": "Paths were searched with the potential PET-MAD (PET-MAD-S 1.6, learned from r²SCAN without spin), with D3(BJ) added. It relaxed 48 chains of images to 8 given ends, and found 45 paths, repeats included. 6 of the lowest paths were then tried in DFT. A path, or another reaction altogether, may exist.", "zero_point_terms": "They are harmonic, from the vibrations of 5 atoms at and around the reacting bonds, with all the others held. Each is for r²SCAN+rVV10's own states, and needn't suit a method whose value is between others. ", "warnings": "The optimiser's points go through the program's interface for dynamics, which can warn of a trajectory's energy whenever the search jumps to an unrelated structure. A real change of electronic state at a given structure shows against its single point, and is then listed as a doubt."}, "known_errors": ["This sort of step hasn't been checked against measurements. Where 17 of our saddles' energies from the gas were set against experiments, mostly for small molecules on silicon and metals, r²SCAN+rVV10 was off by 0.38 eV on average (70% of their mean size), and too low in 16. On the same structures the error was 0.30 eV (55%) in rev-vdW-DF2, 0.28 eV (51%) in RPBE.", "In 94 random steps of this kind, a second search with two to four times the tries found a path more than 0.1 eV lower, or one with no barrier, in 6, where barriers averaged 1.0 eV. Six slower ones hadn't ended, and neither search can find a mechanism that wasn't among its routes.", "On our structures, mostly of non-metals, VASP's single points repeated 133 of r²SCAN+rVV10's barriers to 0.008 eV on average (1% of their mean size), and 159 reaction energies to 0.012 eV (1%). A finer k-mesh moved such values by under 0.01 eV on average (under 1%), and by 0.17 eV at most.", "Energies are electronic ones, extrapolated to no smearing, with no zero-point, thermal or entropy terms and no spin–orbit coupling. They hold for this slab and coverage, and the slab's size wasn't varied for this case."], "doubts": ["Some of these results are doubtful; see the notes after them."], "reacting_bonds": {"where_the_product's_search_began": "the Bi adatom takes a top Si atom's place, and pushes it out onto the surface"}, "outcome": "No path for this step was found, so the barrier is unknown. One search ended thus: “The search hadn't ended after 540 DFT calculations.” The product is the lowest that a separate search with the potential found, relaxed by DFT.", "values": [{"quantity": "barrier", "definition": "No path was found.", "eV": null}, {"quantity": "reaction energy", "definition": "The energy of the surface after the step less that of the surface before the step. It's negative where the step releases energy.", "eV": {"r²SCAN+rVV10": -0.11, "HSE06-D3(BJ)": -0.1, "rev-vdW-DF2": 0.0}, "zero_point_term_to_add_eV": {"r²SCAN+rVV10": -0.01}}], "notes": ["HSE06-D3(BJ)'s values are less sure, since the program warned of the surface before the step and the surface after the step (dispersion reference change)."], "states": {"about": "All of these are r²SCAN+rVV10's, unless a key names another method. An atom's number is its place in the cell, and a bonded neighbour is any atom within about 1.3 times the sum of the covalent radii, which at a saddle can be a mere contact. Energies count from the surface before the step, with any arriving gas far away. Bader's charges are left out where their basins were doubtful, and on a slab with covalent bonds between like atoms, where their signs can mislead. Löwdin's are on another scale, and are too positive by the electrons that their orbitals miss, as their mean shows. Atoms' moments are Hirshfeld's. A slab's gap and edges are those of the whole thin slab at its k-points, surface states and underside included, so they aren't the material's own. Those points omit Γ, so they can overstate even the slab's gap, and serve only to compare states. The dipole is the whole cell's, and is positive where its positive end is on top.", "in_order": [{"state": "the surface before the step", "is": "a minimum", "energy_eV": 0.0, "bonded_neighbours_Å": {"Si7": "Si8 2.36, Si23 2.37, Si19 2.37, Bi145 2.68", "Bi145": "Si8 2.66, Si7 2.68"}, "loewdin_charges_e": {"Si7": -0.01, "Bi145": 0.19, "mean of all atoms": 0.04}, "moments_muB": {"cell": 1.0, "Bi145": 0.83}, "gap_eV": {"r²SCAN+rVV10": 0.47, "HSE06-D3(BJ)": 0.84}, "band_edges_from_the_vacuum_eV": {"r²SCAN+rVV10": {"highest_filled": -5.08, "lowest_empty": -4.62}, "HSE06-D3(BJ)": {"highest_filled": -5.25, "lowest_empty": -4.41}}, "dipole_e_Å": -0.06}, {"state": "the surface after the step", "is": "a minimum", "energy_eV": -0.11, "bonded_neighbours_Å": {"Si7": "Si8 2.37, Si4 2.37, Si20 2.43", "Bi145": "Si19 2.69, Si23 2.69, Si8 2.74"}, "loewdin_charges_e": {"Si7": -0.01, "Bi145": 0.18, "mean of all atoms": 0.04}, "moments_muB": {"cell": 1.0, "Si3": 0.55, "Si12": 0.44, "Si11": -0.42}, "gap_eV": {"r²SCAN+rVV10": 0.4, "HSE06-D3(BJ)": 0.73}, "band_edges_from_the_vacuum_eV": {"r²SCAN+rVV10": {"highest_filled": -5.07, "lowest_empty": -4.67}, "HSE06-D3(BJ)": {"highest_filled": -5.2, "lowest_empty": -4.46}}, "dipole_e_Å": -0.14, "other_bonds_since_the_reactants": "Si4–Si7, Si7–Si20, Si19–Bi145 and Si23–Bi145 formed, and Si7–Si19, Si7–Si23 and Si7–Bi145 parted"}]}, "structures": {"about": "Positions in Å of the reacting groups and the atoms that hold them, with the vacuum along +z. The slab is periodic in its plane, so two bonded atoms may be printed a cell apart. The minima and saddles are r²SCAN+rVV10's.", "the surface before the step": "Si4 10.66 -0.05 14.44; Si7 8.50 3.90 14.76; Si8 10.86 3.90 14.79; Si19 7.92 1.86 13.70; Si20 11.60 1.96 13.68; Si23 7.92 5.94 13.71; Bi145 9.66 3.90 17.17", "the surface after the step": "Si4 10.94 0.14 14.91; Si7 12.27 1.88 15.80; Si8 10.99 3.70 14.97; Si19 7.84 1.92 13.65; Si20 11.66 1.95 13.45; Si23 7.89 5.86 13.69; Bi145 8.30 3.86 15.45"}, "notes_on_the_results": {"doubts": ["In at least one state a bare dimer is flat, with opposed spins, where the clean face's are buckled. "]}, "run_times": ["relaxations with the learned potential PET-MAD and D3(BJ), 5 runs (145 atoms): 76 to 272 s each on 8 vCPUs (AMD EPYC, Intel Xeon).", "r²SCAN+rVV10 relaxation in our DFT code, with the learned potential PET-MAD choosing the steps, 7 runs (145 atoms): 418 to 2,480 s each on 16 vCPUs (AMD EPYC, Intel Xeon).", "r²SCAN+rVV10 single point in our DFT code, with a search for lower electronic states, 7 runs (145 atoms): 219 to 925 s each on 16 vCPUs (AMD EPYC, AMD EPYC 9755).", "search for the step's paths with the learned potential PET-MAD and D3(BJ), 2 runs (145 atoms): 9,474 to 9,723 s each on 16 vCPUs (AMD EPYC).", "r²SCAN+rVV10 search for saddles and their ends in our DFT code, with the learned potential PET-MAD choosing the steps, 2 runs (145 atoms): 44,415 to 54,047 s each on 16 vCPUs (AMD EPYC, Intel Xeon).", "search for the lowest product with the learned potential PET-MAD and D3(BJ) (145 atoms): 115 s on 16 vCPUs (AMD EPYC).", "rev-vdW-DF2 single point in our DFT code, with a search for lower electronic states, 2 runs (145 atoms): 185 to 318 s each on 16 vCPUs (Intel Xeon).", "RPBE single point in our DFT code, with a search for lower electronic states, 2 runs (145 atoms): 172 to 288 s each on 16 vCPUs (AMD EPYC).", "HSE06-D3(BJ) single point in our DFT code, with a search for lower electronic states, 2 runs (145 atoms): 29 s each on one H100.", "r²SCAN+rVV10 force constants by finite differences in our DFT code, 2 runs (145 atoms): 1,873 to 2,229 s each on 16 vCPUs (Intel Xeon)."]}